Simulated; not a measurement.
{"series": "Ions by the loss of NHtBu from Sb(NHtBu)X2, in the gas", "what_changes": "the ligand X", "about": "These values are gathered from the members' own records, and the series may have further members that aren't given here. A pair of members is compared in the methods that have both. The methods disagree on it if two put it in opposite orders, each by more than any stated margin, and it's otherwise too close to tell if one is within that margin. Signs are counted likewise. A percentage is null where the mean size is within the margin. Agreement between methods doesn't show that they're right.", "quantities": [{"quantity": "the threshold at 0 K of dissociative attachment, with the electron on what is lost, in eV", "methods_and_checks": ["A threshold is the least energy that an electron has to bring for the parts at rest, with no barrier or resonance calculated, and a negative one means that the step gives out energy. Single points in PySCF, in a triple-zeta basis with diffuse functions (quadruple zeta for CCSD(T)), on ωB97X-D3(BJ) structures, with a shared spin–orbit shift and, unless the value is vertical, zero-point energy. A member may never have been made. Each ion has the lowest form that any start reached. Other isomers weren't searched for, and may lie lower. Thresholds of attachment aren't checked against measurements."], "members": [{"member": "e⁻ + SbH2(NHtBu) → SbH2 + NHtBu⁻ (X = H)", "ωB97M-V": 1.58, "PBE0-D3(BJ)": 1.64, "r²SCAN-D4": 1.47, "B2GP-PLYP-D3(BJ)": 1.62, "CCSD(T)": 1.55}, {"member": "e⁻ + SbMe2(NHtBu) → SbMe2 + NHtBu⁻ (X = Me)", "ωB97M-V": 1.81, "PBE0-D3(BJ)": 1.84, "r²SCAN-D4": 1.69, "B2GP-PLYP-D3(BJ)": 1.83, "CCSD(T)": 1.78}, {"member": "e⁻ + SbCl2(NHtBu) → SbCl2 + NHtBu⁻ (X = Cl)", "ωB97M-V": 1.96, "PBE0-D3(BJ)": 2.01, "r²SCAN-D4": 1.88, "B2GP-PLYP-D3(BJ)": 2.02, "CCSD(T)": 1.95}], "agreement": {"margin": 0.05, "all methods": {"on_each_member's_sign": {"agree": 3, "disagree": 0}, "on_each_pair's_order": {"agree": 3, "disagree": 0}}, "PBE0-D3(BJ) against ωB97M-V": {"on_each_member's_sign": {"agree": 3, "disagree": 0}, "on_each_pair's_order": {"agree": 3, "disagree": 0}, "mean_difference": 0.0467, "mean_absolute_difference_as_percent_of_the_mean_size": 2.6, "mean_absolute_difference_in_changes_between_members_as_percent_of_their_mean_size": 7.9}, "r²SCAN-D4 against ωB97M-V": {"on_each_member's_sign": {"agree": 3, "disagree": 0}, "on_each_pair's_order": {"agree": 3, "disagree": 0}, "mean_difference": -0.103, "mean_absolute_difference_as_percent_of_the_mean_size": 5.8, "mean_absolute_difference_in_changes_between_members_as_percent_of_their_mean_size": 10.5}, "B2GP-PLYP-D3(BJ) against ωB97M-V": {"on_each_member's_sign": {"agree": 3, "disagree": 0}, "on_each_pair's_order": {"agree": 3, "disagree": 0}, "mean_difference": 0.04, "mean_absolute_difference_as_percent_of_the_mean_size": 2.2, "mean_absolute_difference_in_changes_between_members_as_percent_of_their_mean_size": 10.5}, "CCSD(T) against ωB97M-V": {"on_each_member's_sign": {"agree": 3, "disagree": 0}, "on_each_pair's_order": {"agree": 3, "disagree": 0}, "mean_difference": -0.0233, "mean_absolute_difference_as_percent_of_the_mean_size": 1.3, "mean_absolute_difference_in_changes_between_members_as_percent_of_their_mean_size": 5.3}}}, {"quantity": "the threshold at 0 K of dissociative ionisation, in eV", "methods_and_checks": ["A threshold is the least energy that an electron has to bring for the parts at rest, with no barrier or resonance calculated, and a negative one means that the step gives out energy. Single points in PySCF, in a triple-zeta basis with diffuse functions (quadruple zeta for CCSD(T)), on ωB97X-D3(BJ) structures, with a shared spin–orbit shift and, unless the value is vertical, zero-point energy. A member may never have been made. Each ion has the lowest form that any start reached. Other isomers weren't searched for, and may lie lower. The check that follows covers only the members that are marked as within it. On 16 measured thresholds of dissociative ionisation (of halomethanes, three hydrides and three carbonyls), ωB97M-V is off by a mean of 0.25 eV (2.1%), which passes the limit of 3% that was set beforehand, as do its trends."], "members": [{"member": "e⁻ + SbH2(NHtBu) → SbH2⁺ + NHtBu + 2 e⁻ (X = H)", "ωB97M-V": 10.95, "PBE0-D3(BJ)": 10.98, "r²SCAN-D4": 10.98, "B2GP-PLYP-D3(BJ)": 10.96, "CCSD(T)": 10.96}, {"member": "e⁻ + SbMe2(NHtBu) → SbMe2⁺ + NHtBu + 2 e⁻ (X = Me)", "ωB97M-V": 10.02, "PBE0-D3(BJ)": 9.96, "r²SCAN-D4": 9.93, "B2GP-PLYP-D3(BJ)": 10.03, "CCSD(T)": 10.09}, {"member": "e⁻ + SbCl2(NHtBu) → SbCl2⁺ + NHtBu + 2 e⁻ (X = Cl)", "ωB97M-V": 11.03, "PBE0-D3(BJ)": 10.95, "r²SCAN-D4": 10.84, "B2GP-PLYP-D3(BJ)": 11.02, "CCSD(T)": 11.04}], "agreement": {"margin": 0.05, "all methods": {"on_each_member's_sign": {"agree": 3, "disagree": 0}, "on_each_pair's_order": {"agree": 2, "disagree": 1}}, "PBE0-D3(BJ) against ωB97M-V": {"on_each_member's_sign": {"agree": 3, "disagree": 0}, "on_each_pair's_order": {"agree": 2, "disagree": 0, "too_close_to_tell": 1}, "mean_difference": -0.0367, "mean_absolute_difference_as_percent_of_the_mean_size": 0.5, "mean_absolute_difference_in_changes_between_members_as_percent_of_their_mean_size": 10.9}, "r²SCAN-D4 against ωB97M-V": {"on_each_member's_sign": {"agree": 3, "disagree": 0}, "on_each_pair's_order": {"agree": 2, "disagree": 1}, "mean_difference": -0.0833, "mean_absolute_difference_as_percent_of_the_mean_size": 1.0, "mean_absolute_difference_in_changes_between_members_as_percent_of_their_mean_size": 21.8}, "B2GP-PLYP-D3(BJ) against ωB97M-V": {"on_each_member's_sign": {"agree": 3, "disagree": 0}, "on_each_pair's_order": {"agree": 3, "disagree": 0}, "mean_difference": 0.00333, "mean_absolute_difference_as_percent_of_the_mean_size": 0.1, "mean_absolute_difference_in_changes_between_members_as_percent_of_their_mean_size": 2.0}, "CCSD(T) against ωB97M-V": {"on_each_member's_sign": {"agree": 3, "disagree": 0}, "on_each_pair's_order": {"agree": 3, "disagree": 0}, "mean_difference": 0.03, "mean_absolute_difference_as_percent_of_the_mean_size": 0.3, "mean_absolute_difference_in_changes_between_members_as_percent_of_their_mean_size": 5.9}}}, {"quantity": "the threshold at 0 K of dissociative attachment, with the electron on what remains, in eV", "methods_and_checks": ["A threshold is the least energy that an electron has to bring for the parts at rest, with no barrier or resonance calculated, and a negative one means that the step gives out energy. Single points in PySCF, in a triple-zeta basis with diffuse functions (quadruple zeta for CCSD(T)), on ωB97X-D3(BJ) structures, with a shared spin–orbit shift and, unless the value is vertical, zero-point energy. A member may never have been made. Each ion has the lowest form that any start reached. Other isomers weren't searched for, and may lie lower. Thresholds of attachment aren't checked against measurements."], "members": [{"member": "e⁻ + SbH2(NHtBu) → SbH2⁻ + NHtBu (X = H)", "ωB97M-V": 1.0, "PBE0-D3(BJ)": 0.95, "r²SCAN-D4": 0.83, "B2GP-PLYP-D3(BJ)": 1.1, "CCSD(T)": 1.03}, {"member": "e⁻ + SbMe2(NHtBu) → SbMe2⁻ + NHtBu (X = Me)", "ωB97M-V": 1.71, "PBE0-D3(BJ)": 1.67, "r²SCAN-D4": 1.56, "B2GP-PLYP-D3(BJ)": 1.76, "CCSD(T)": 1.7}, {"member": "e⁻ + SbCl2(NHtBu) → SbCl2⁻ + NHtBu (X = Cl)", "note": "The methods disagree on the spin of SbCl2⁻: the triplet is lower in PBE0-D3(BJ) and r²SCAN-D4, by up to 0.10 eV. The relaxed SbCl2⁻ is taken as the singlet in every method.", "ωB97M-V": 0.81, "PBE0-D3(BJ)": 0.83, "r²SCAN-D4": 0.78, "B2GP-PLYP-D3(BJ)": 0.92, "CCSD(T)": 0.87}], "agreement": {"margin": 0.05, "all methods": {"on_each_member's_sign": {"agree": 3, "disagree": 0}, "on_each_pair's_order": {"agree": 2, "disagree": 0, "too_close_to_tell": 1}}, "PBE0-D3(BJ) against ωB97M-V": {"on_each_member's_sign": {"agree": 3, "disagree": 0}, "on_each_pair's_order": {"agree": 3, "disagree": 0}, "mean_difference": -0.0233, "mean_absolute_difference_as_percent_of_the_mean_size": 3.1, "mean_absolute_difference_in_changes_between_members_as_percent_of_their_mean_size": 7.8}, "r²SCAN-D4 against ωB97M-V": {"on_each_member's_sign": {"agree": 3, "disagree": 0}, "on_each_pair's_order": {"agree": 2, "disagree": 0, "too_close_to_tell": 1}, "mean_difference": -0.117, "mean_absolute_difference_as_percent_of_the_mean_size": 9.9, "mean_absolute_difference_in_changes_between_members_as_percent_of_their_mean_size": 15.6}, "B2GP-PLYP-D3(BJ) against ωB97M-V": {"on_each_member's_sign": {"agree": 3, "disagree": 0}, "on_each_pair's_order": {"agree": 3, "disagree": 0}, "mean_difference": 0.0867, "mean_absolute_difference_as_percent_of_the_mean_size": 7.4, "mean_absolute_difference_in_changes_between_members_as_percent_of_their_mean_size": 6.7}, "CCSD(T) against ωB97M-V": {"on_each_member's_sign": {"agree": 3, "disagree": 0}, "on_each_pair's_order": {"agree": 3, "disagree": 0}, "mean_difference": 0.0267, "mean_absolute_difference_as_percent_of_the_mean_size": 2.8, "mean_absolute_difference_in_changes_between_members_as_percent_of_their_mean_size": 7.8}}}]}